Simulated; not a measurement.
{"formula": "PbB2O3F2", "space_group": "P31m", "property": "band gap under pressure", "method": {"name": "r²SCAN, from cells of slightly less and more volume with the shape and atoms relaxed, at 0 K", "program": "dft", "known_error": "In our tests of r²SCAN on nine mostly stiff crystals without moments, the gap's dE/d ln V was on average 1.0 eV from the measured one and its dE/dP 7 meV per GPa, though a soft crystal's error per GPa can be many times that."}, "notes": ["The slopes leave out spin–orbit coupling, which can change them.", "The remaining notes are on the crystal's structure and ground state.", "The gap in r²SCAN is typically 20 to 30% too narrow, by our tests.", "With spin–orbit coupling a gap in r²SCAN is usually too narrow, so it needn't be nearer the real one than the gap without."], "values": {"gap_slope_with_pressure_meV_per_GPa": 53.3, "gap_slope_with_log_volume_eV": -3.44, "least_direct_gap_slope_with_log_volume_eV": -4.34, "hydrostatic_bulk_modulus_GPa": 64.6}, "structure": {"cell": {"a": 4.527, "c": 4.716}, "sites": [["Pb", "1a", 0, 0, 0], ["B", "2b", "1/3", "2/3", 0.4364], ["O", "3c", 0.3998, 0, 0.3381], ["F", "2b", "1/3", "2/3", 0.7451]], "relaxed_in": "r²SCAN", "starting_structure": "a calculated one from the Open Quantum Materials Database"}, "ground_state": {"method": "r²SCAN", "program": "dft", "energy_above_hull_meV_per_atom": 0, "band_gap_eV": 5.87, "band_gap_with_spin_orbit_eV": 5.21, "magnetic_order": "none"}, "notes_on_the_results": {"notes": ["With 2% less and more volume (steps of 0.02 in ln V), and the shape and atoms relaxed, the pressure changes by +1.40 and −1.19 GPa, which is a bulk modulus of 64.6 GPa. Each 1% of volume changes a by 0.17% and c by 0.67%.", "The r²SCAN gap changes by +70 meV when squeezed and by −68 meV when stretched, so dE/d ln V is −3.44 eV and dE/dP is 53.3 meV per GPa.", "The least direct gap changes by +87 meV when squeezed and by −86 meV when stretched, so its dE/d ln V is −4.34 eV and its dE/dP is 67.2 meV per GPa."]}, "run_times": {"this_property": ["r²SCAN relaxation in a fixed cell, 5 runs (8 atoms, 8×8×8 k-mesh): from 13 s (1 step) to 28 s (5 steps) on 4 vCPUs (AMD EPYC), summing to 96 s.", "r²SCAN single point with band energies, 3 runs (8 atoms, 5×5×5 k-mesh): from 11 s (bands at 65 k-points) to 11 s (bands at 57 k-points) on 4 vCPUs (AMD EPYC), summing to 33 s.", "Together these used 8.6 vCPU-minutes."]}}